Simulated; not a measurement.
{"formula": "RhPtZn", "space_group": "Cm", "property": "relaxed structure and formation energy", "method": {"name": "r²SCAN", "program": "our DFT code", "known_error": "On alloys and other crystals with few anions or none in our tests, it missed measured formation enthalpies by 0.05 eV per atom and volumes by 1.5% on average. Its competing phases and elements may have used any of our builds. Put on one zero, their energies agreed within 0.13 meV per atom in nine of ten, but about one magnetic run in fifty ended in another state."}, "notes": ["A learned potential took the relaxation's first steps, and DFT finished it. No distortion of lower symmetry was looked for, except any that an order of spins or orbitals brings, so the crystal may be unstable against one.", "The values with spin–orbit coupling rest on a further run, with no atom moved. All the others leave it out. In our tests on six compounds, our DFT code and VASP differed by 0.01 eV per atom on average in the coupling's effect on the formation energy.", "The hull is built from a list of measured and predicted phases of these elements, in the same method. Most of those were relaxed by a learned potential and then loosely by DFT, which in a few left the potential's cell as it was.", "In our tests the cohesive energies of 22 transition metals missed by 0.4 eV per atom on average, and a compound carries its elements' errors in proportion.", "The states at the Fermi level are averaged over about 0.1 eV.", "A label such as Rh1 counts that element's sites, in the structure's order.", "The formation energy is relative to fcc Rh, fcc Pt and hcp Zn.", "Our list of phases has no other structure of this formula, so none was compared."], "values": {"formation_energy_eV_per_atom": -0.344, "energy_above_hull_meV_per_atom": 78, "cohesive_energy_eV_per_atom": 4.54, "band_gap_eV": 0.0, "states_at_fermi_level_per_eV_per_atom": 0.52, "unenhanced_sommerfeld_coefficient_mJ_per_K2_per_mol_of_atoms": 1.23, "density_g_per_cm3": 14.21, "volume_Å3_per_atom": 14.15, "magnetic_order": "none", "formation_energy_with_spin_orbit_eV_per_atom": -0.333, "band_gap_with_spin_orbit_eV": 0.0, "states_at_fermi_level_with_spin_orbit_per_eV_per_atom": 0.53, "dimensions_of_bonding": 3, "is_polar": true, "nearest_neighbours_Å": {"Pt–Zn": 2.57, "Rh–Zn": 2.6}, "neighbours": {"Rh1": "2 Zn at 2.67 and 2.68 Å, 6 Pt (2 at 2.69, 2 at 2.70 and 2 at 2.79 Å) and 4 Rh (2 at 2.70 and 2 at 2.75 Å) [cuboctahedron]", "Rh2": "5 Zn (1 at 2.60, 2 at 2.64 and 2 at 2.76 Å), 4 Rh (2 at 2.70 and 2 at 2.75 Å) and 3 Pt (2 at 2.74 and 1 at 2.78 Å) [cuboctahedron]", "Pt1": "4 Zn (2 at 2.65 and 2 at 2.69 Å), 5 Rh (2 at 2.69, 2 at 2.70 and 1 at 2.78 Å) and 3 Pt (2 at 2.75 and 1 at 2.81 Å) [cuboctahedron]", "Pt2": "5 Zn (1 at 2.57, 2 at 2.67 and 2 at 2.73 Å), 4 Rh (2 at 2.74 and 2 at 2.79 Å) and 3 Pt (2 at 2.75 and 1 at 2.81 Å) [cuboctahedron]", "Zn1": "2 Rh at 2.60 and 2.68 Å, 6 Pt (2 at 2.67, 2 at 2.69 and 2 at 2.73 Å) and 4 Zn (2 at 2.75 and 2 at 2.88 Å) [cuboctahedron]", "Zn2": "3 Pt (1 at 2.57 and 2 at 2.65 Å), 5 Rh (2 at 2.64, 1 at 2.67 and 2 at 2.76 Å) and 4 Zn (2 at 2.75 and 2 at 2.88 Å) [cuboctahedron]"}, "lowest_mixture_of_other_formulas": [{"formula": "PtZn", "space_group": "P4/mmm", "share_of_atoms": 0.667, "formation_energy_eV_per_atom": -0.632, "structure_is_from": "the Materials Project"}, {"formula": "Rh", "share_of_atoms": 0.333}], "energy_above_that_mixture_meV_per_atom": 78}, "structure": {"cell": {"a": 14.029, "b": 2.749, "c": 4.635, "beta": 108.21}, "sites": [["Rh", "2a", 0, 0, 0], ["Rh", "2a", 0.3329, 0, 0.7005], ["Pt", "2a", 0.5001, 0, 0.5007], ["Pt", "2a", 0.6742, 0, 0.3216], ["Zn", "2a", 0.1637, 0, 0.8194], ["Zn", "2a", 0.8392, 0, 0.1914]], "relaxed_in": "r²SCAN", "before_relaxation": {"source": "a calculated one from the Alexandria database", "space_group": "Cm", "cell": {"a": 14.152, "b": 2.777, "c": 4.692, "beta": 108.18}, "sites": [["Rh", "2a", 0, 0, 0], ["Rh", "2a", 0.3326, 0, 0.6976], ["Pt", "2a", 0.4994, 0, 0.4998], ["Pt", "2a", 0.6732, 0, 0.3246], ["Zn", "2a", 0.163, 0, 0.8208], ["Zn", "2a", 0.8385, 0, 0.1898]]}}, "notes_on_the_results": {"notes": ["No lower state came from starting with parallel or opposed spins."]}, "run_times": {"relaxation_and_ground_state": ["The learned potential PET-MAD, first guess at the structure, which DFT may not use (6 atoms): 12 s on 4 vCPUs (Intel Xeon).", "Our DFT code, r²SCAN single point, 10 runs (6 atoms): from 17 s (400 k-points, light settings) to 47 s (405 k-points, spin-polarised, light settings) on 4 vCPUs (Intel Xeon), summing to 5.0 min.", "Our DFT code, r²SCAN single point, 4 runs (12 atoms, spin-polarised, light settings): from 9 s (196 k-points) to 41 s (200 k-points) on 16 vCPUs, summing to 1.8 min.", "Our DFT code, r²SCAN relaxation, 2 runs (6 atoms): 7 s (972 k-points, 3 steps) and 17 s (480 k-points, 5 steps) on 16 vCPUs.", "Our DFT code, r²SCAN single point with band energies (6 atoms, 480 k-points, bands at 614 k-points): 8 s on 16 vCPUs (AMD EPYC).", "Our DFT code, r²SCAN single point with density of states (6 atoms, 225 k-points, 1,800-point k-mesh for the density of states): 7 s on 16 vCPUs (AMD EPYC).", "Our DFT code, r²SCAN+SOC single point with density of states (6 atoms, 225 k-points, 1,800-point k-mesh for the density of states): 62 s on 16 vCPUs (Intel Xeon).", "Together these used 76 vCPU-minutes."]}}